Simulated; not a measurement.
{"formula": "Ag4In2Ga5", "space_group": "Immm", "property": "plasma frequency and Fermi velocity", "method": {"name": "r²SCAN", "program": "The DFT code and BoltzTraP2 26.3.1", "known_error": "In our tests on 28 metals, its plasma frequencies missed the measured ones by 13% in the median and were mostly too high, most of all in the magnets Fe and FeSn, at 1.7 and 2.6 times the measured."}, "notes": ["BoltzTraP2 interpolated the bands from 3084 irreducible k-points. The sums over the Fermi surface are at 300 K, without spin–orbit coupling. The plasma frequency is Drude's, unscreened. All electrons are taken to have one mean free path λ, which isn't calculated. Correlations that make electrons heavier are left out."], "structure": {"cell": {"a": 5.303, "b": 8.993, "c": 8.902}, "sites": [["Ag", "8l", 0, 0.304, 0.2739], ["In", "4i", 0, 0, 0.1748], ["Ga", "2b", 0, 0.5, 0.5], ["Ga", "8n", 0.2493, 0.3551, 0]], "relaxed_in": "r²SCAN", "starting_structure": "a calculated one from the Alexandria database"}, "values": {"plasma_frequency_eV": 5.67, "rms_fermi_velocity_1e5_m_per_s": 9.02, "resistivity_times_mean_free_path_1e-16_ohm_m2": 14.7, "lowest_plasma_frequency_eV": 5.33, "highest_plasma_frequency_eV": 5.86, "resistivity_times_mean_free_path_along_best_axis_1e-16_ohm_m2": 14.1, "resistivity_times_mean_free_path_along_worst_axis_1e-16_ohm_m2": 15.8}, "ground_state": {"method": "r²SCAN", "program": "dft", "energy_above_hull_meV_per_atom": 92, "magnetic_order": "none"}, "notes_on_the_results": {"notes": ["The plasma frequency is 5.86 eV along b, 5.80 along a and 5.33 along c, with a root mean square of 5.67. On their own k-mesh, these sums have 0.29 states per eV and atom at the Fermi level.", "The resistivity times λ is 14.1 × 10⁻¹⁶ Ω m² along a, 14.3 along b and 15.8 along c, with a harmonic mean of 14.7."]}, "run_times": {"this_property": ["r²SCAN single point with band energies, 11 runs (11 atoms, 256 k-points): from 15 s (bands at 71 k-points) to 53 s (bands at 1,028 k-points) on 16 vCPUs, summing to 5.6 min.", "BoltzTraP2, band interpolation and Boltzmann transport, 5 runs (11 atoms, 8 bands): from 9 s (71 irreducible k-points) to 62 s (3,084 irreducible k-points) on 4 vCPUs (AMD EPYC), summing to 1.8 min.", "Together these used 96 vCPU-minutes."]}}